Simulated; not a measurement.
{"formula": "Na2HfCl6", "space_group": "R-3", "property": "phonon spectrum", "method": {"name": "harmonic phonons by finite displacements in r²SCAN+rVV10", "program": "The DFT code for the forces and phonopy 4.13 for the interpolation, with our own scripts for the force constants and sums", "known_error": "In our tests of r²SCAN on insulators without moments, the highest optical frequency at Γ, without any longitudinal shift, was typically 1.3% from the measured one (91 crystals) and the entropy at 298 K 1.2% (62), with nine in ten within about 6 and 4%, but one soft polar mode was 30% too low."}, "notes": ["The force constants are from frozen waves at 4 distinct wavevectors, on a superlattice that is at least 13 Å across.", "The LO–TO splitting is from Born charges and ε∞ found by perturbation theory with r²SCAN.", "The sums over the modes are given whether or not the crystal survives to each temperature, and leave out anharmonicity and thermal expansion.", "An instability between the calculated wavevectors could be missed, as could a weak one to a uniform strain.", "The Debye temperature is that of a Debye spectrum with the same mean frequency, and can lie far from the usual one, which rests on the sound waves.", "The dispersion's lines are in the reciprocal axes of the conventional cell, and run from Γ up to the wave that doubles the primitive cell. A point with * is interpolated, which is least sure for the lowest branches, and can make a real mode imaginary. At ζ = 0 the longitudinal modes have their shift for that direction.", "Wavevectors q are in the reciprocal axes of the conventional cell.", "The values leave out spin–orbit coupling.", "The remaining notes are on the crystal's structure and ground state.", "The gap of a halide in r²SCAN+rVV10 is typically 25 to 35% too narrow, by our tests."], "structure": {"cell": {"a": 6.774, "c": 17.203}, "sites": [["Na", "6c", 0, 0, 0.3241], ["Hf", "3a", 0, 0, 0], ["Cl", "18f", -0.0168, 0.2889, 0.9182]], "relaxed_in": "r²SCAN+rVV10", "starting_structure": "a calculated one, made by putting other elements into a structure from the Materials Project or the Crystallography Open Database and relaxing it with the learned potential PET-OMat"}, "values": {"has_imaginary_modes": false, "highest_frequency_cm-1": 325, "optical_frequencies_at_gamma_cm-1": [43, 82, 102, 102, 116, 116, 136, 136, 137, 152, 152, 155, 183, 183, 184, 188, 207, 207, 266, 266, 276, 278, 278, 325], "frequencies_at_zone_boundary_cm-1": {"q = (0, 0, 3/2)": [26, 26, 34, 48, 78, 98, 98, 121, 121, 139, 139, 140, 150, 150, 154, 178, 184, 184, 193, 206, 206, 267, 267, 277, 277, 318, 322], "q = (1/2, 0, 1/2)": [38, 38, 44, 62, 67, 84, 94, 100, 131, 132, 138, 146, 147, 160, 165, 178, 181, 193, 197, 200, 223, 267, 270, 274, 282, 310, 324], "q = (0, 1/2, 1)": [38, 42, 47, 64, 69, 82, 97, 99, 126, 134, 137, 143, 152, 160, 165, 179, 180, 193, 198, 200, 217, 265, 277, 278, 290, 297, 323]}, "dispersion_cm-1": {"(ζ, 0, 0)": {"ζ = 0": [0, 0, 0, 43, 82, 102, 102, 116, 117, 136, 137, 137, 152, 152, 155, 183, 184, 188, 207, 207, 223, 266, 266, 276, 278, 318, 325], "ζ = 3/4*": [34, 37, 44, 51, 63, 99, 108, 110, 120, 128, 129, 139, 149, 167, 168, 174, 183, 190, 201, 204, 208, 265, 267, 280, 287, 306, 323], "ζ = 3/2": [38, 42, 47, 64, 69, 82, 97, 99, 126, 134, 137, 143, 152, 160, 165, 179, 180, 193, 198, 200, 217, 265, 277, 278, 290, 297, 323]}, "(ζ, ζ, 0)": {"ζ = 0": [0, 0, 0, 43, 82, 102, 102, 116, 117, 136, 137, 137, 152, 152, 155, 183, 184, 188, 207, 207, 223, 266, 266, 276, 278, 318, 325], "ζ = 1/3*": [41, 47, 51, 57, 62, 75, 103, 104, 109, 142, 144, 145, 161, 163, 165, 171, 172, 185, 202, 203, 221, 264, 270, 276, 292, 301, 324], "ζ = 1/2": [38, 42, 47, 64, 69, 82, 97, 99, 126, 134, 137, 143, 152, 160, 165, 179, 180, 193, 198, 200, 217, 265, 277, 278, 290, 297, 323]}, "(0, 0, ζ)": {"ζ = 0": [0, 0, 0, 43, 82, 102, 102, 116, 116, 136, 136, 137, 152, 152, 155, 183, 183, 184, 193, 207, 207, 266, 266, 278, 278, 316, 325], "ζ = 3/4*": [18, 18, 31, 40, 80, 99, 99, 119, 119, 137, 137, 138, 151, 151, 155, 181, 184, 184, 193, 206, 206, 267, 267, 277, 277, 317, 324], "ζ = 3/2": [26, 26, 34, 48, 78, 98, 98, 121, 121, 139, 139, 140, 150, 150, 154, 178, 184, 184, 193, 206, 206, 267, 267, 277, 277, 318, 322]}}, "density_of_states": {"bin_width_cm-1": 20, "percent_of_modes": [0, 5, 9, 5, 5, 7, 10, 7, 12, 8, 7, 1, 0, 10, 5, 3, 4]}, "mean_frequency_cm-1": 164, "mean_frequency_by_element_cm-1": {"Na": 156, "Hf": 119, "Cl": 175}, "debye_temperature_of_the_mean_frequency_K": 315, "widest_gap_cm-1": 39, "branch_groups": [{"branches": 21, "range_cm-1": [0, 224], "kinetic_energy_percent": {"Cl": 61, "Na": 28, "Hf": 11}}, {"branches": 6, "range_cm-1": [263, 325], "kinetic_energy_percent": {"Cl": 87, "Hf": 11}}], "zero_point_energy_meV_per_atom": 30.6, "vibrational_free_energy_meV_per_atom": {"50 K": 30, "100 K": 25, "200 K": 4, "298 K": -29, "600 K": -170, "1000 K": -416}, "vibrational_entropy_J_per_K_mol_atoms": {"50 K": 5.2, "100 K": 13.4, "200 K": 26.7, "298 K": 35.8, "600 K": 52.6, "1000 K": 65.3}, "isochoric_heat_capacity_J_per_K_mol_atoms": {"50 K": 8.0, "100 K": 15.9, "200 K": 21.8, "298 K": 23.4, "600 K": 24.5, "1000 K": 24.8}, "isochoric_specific_heat_at_298_K_J_per_g_K": 0.482, "mean_on_site_force_constant_N_per_m": {"Na": 38, "Hf": 250, "Cl": 79}, "rms_displacement_along_one_axis_at_298_K_Å": {"Na": 0.196, "Hf": 0.132, "Cl": 0.162}, "rms_displacement_along_one_axis_at_0_K_Å": {"Na": 0.079, "Hf": 0.039, "Cl": 0.063}, "rms_displacement_by_axis_at_298_K_Å": {"Na": {"c": 0.266, "perpendicular to c": 0.148}, "Hf": {"c": 0.144, "perpendicular to c": 0.125}, "Cl": {"c": 0.166, "perpendicular to c": 0.16}}}, "ground_state": {"method": "r²SCAN+rVV10", "program": "dft", "energy_above_hull_meV_per_atom": 8, "magnetic_order": "none"}, "notes_on_the_results": {"notes": ["The optical frequencies at Γ are without the shift of the longitudinal modes, which takes none above the highest.", "The zone's boundary is listed only where a wave doubles the cell. The softest mode there has 46% of its kinetic energy on Cl, 43% on Hf and 11% on Na, and moves the atoms mostly perpendicular to c.", "The remaining notes are on the crystal's structure and ground state.", "The crystal lies 8 meV per atom above another structure of this formula, one from OQMD in space group P2_1/c."]}, "run_times": {"this_property": ["r²SCAN+rVV10 single point, 11 runs (9 atoms, 4×4×4 k-mesh): 9 to 23 s each on 4 vCPUs, summing to 3.2 min.", "r²SCAN+rVV10 single point, 35 runs (18 atoms, 32 k-points): 6 to 13 s each on 16 vCPUs (AMD EPYC), summing to 5.0 min.", "r²SCAN DFPT permittivity and Born charges with their ground state (9 atoms, 50 k-points, further k-points of its own for the field's response): 9 s on 16 vCPUs (AMD EPYC).", "phonopy, phonon spectrum and thermal properties from given force constants (9 atoms): 3 s on 4 vCPUs (Intel Xeon).", "phonopy, phonon density of states from given force constants (9 atoms): 2 s on 4 vCPUs (Intel Xeon).", "phonopy, phonon dispersion from given force constants (9 atoms): 1 s on 4 vCPUs (Intel Xeon).", "Together these used 95 vCPU-minutes."]}}